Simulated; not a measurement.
{"formula": "K3LiTl2I6", "space_group": "C2/m", "property": "orbital make-up of the electronic states", "method": {"name": "r²SCAN+rVV10, with Löwdin's projections of the states", "program": "our DFT code", "known_error": "In our tests on 61 crystals, our DFT code and VASP agreed within 0.05 eV on a centre and 1 point on a share nine times in ten, but another choice of orbitals often changes a share by 10 to 60% of itself, and typically moves a centre by 0.1 eV, or by 0.3 for an early metal's d and 0.7 for a metal's p."}, "notes": ["Our DFT code projects the states on free atoms' orbitals, made orthogonal by Löwdin's method, and our own script averages over energy, so counts and shares are approximate.", "A shell's centre is the mean energy of the middle 80% of its filled states, over all its element's atoms, and its marks are the means around their 10% and 90% points. Its count includes its share of the bonds, so a formally empty shell has one too.", "Energies are from the valence-band top, and states are counted down to −17 eV. A shell may have gaps between its marks, so its centre is a mean and needn't be a level. Weight in a distant band can pull a mark far out, and the centre too.", "The shares of the highest filled and the lowest empty state are means over any states that are degenerate with them. Those within 0.3 eV can differ, since a flatter band nearby can outweigh that state.", "The rest of the states lies in shells that aren't named, such as most elements' outer s, or in no orbital, as between the atoms. Most metals' empty p shells aren't projected on, so their neighbours' counts and shares take in part of that weight.", "These states are calculated without spin–orbit coupling, which would split I 5p and Tl 6p.", "The remaining notes are on the crystal's structure and ground state.", "Without spin–orbit coupling, the gap in r²SCAN+rVV10 of a halide of Tl or Pb is typically about 10% too narrow.", "With spin–orbit coupling a gap in r²SCAN+rVV10 is usually too narrow, so it needn't be nearer the real one than the gap without."], "values": {"filled_shells": {"K 3p": {"electrons_per_atom": 6.0, "centre_eV": -12.99, "lower_mark_eV": -13.1, "upper_mark_eV": -12.9}, "Tl 6s": {"electrons_per_atom": 2.0, "centre_eV": -3.73, "lower_mark_eV": -4.6, "upper_mark_eV": -0.2}, "Tl 6p": {"electrons_per_atom": 1.0, "centre_eV": null, "lower_mark_eV": null, "upper_mark_eV": -1.2}, "I 5p": {"electrons_per_atom": 5.6, "centre_eV": -1.31, "lower_mark_eV": -2.3, "upper_mark_eV": -0.6}}, "shares_within_0.3_eV_of_the_valence_band_top_percent": {"I 5p": 75, "Tl 6s": 23, "the rest": 2}, "shares_within_0.3_eV_of_the_conduction_band_bottom_percent": {"Tl 6p": 67, "I 5p": 7, "the rest": 26}, "shares_of_the_highest_filled_state_percent": {"I 5p": 75, "Tl 6s": 23, "Tl 6p": 1, "the rest": 1}, "shares_of_the_lowest_empty_state_percent": {"Tl 6p": 60, "I 5p": 6, "the rest": 35}}, "structure": {"cell": {"a": 8.443, "b": 14.561, "c": 8.315, "beta": 109.87}, "sites": [["K", "2a", 0, 0, 0], ["K", "4g", 0, 0.3231, 0], ["Li", "2d", 0, 0.5, 0.5], ["Tl", "4h", 0, 0.1629, 0.5], ["I", "4i", 0.2746, 0, 0.7412], ["I", "8j", 0.2304, 0.3461, 0.7333]], "relaxed_in": "r²SCAN+rVV10", "starting_structure": "a calculated one from the Alexandria database"}, "ground_state": {"method": "r²SCAN+rVV10", "program": "our DFT code", "energy_above_hull_meV_per_atom": 35, "magnetic_order": "none"}, "notes_on_the_results": {"notes": ["Part of Tl 6p lies far down, among the s bands, which pull its lower mark down to −11.5 eV, and can pull its centre too, which comes out at −3.15 eV, so neither is given as a value.", "The highest energy at which K 3p holds most of the states is −12.93 eV, and the next band begins 1.15 eV above that."]}, "run_times": {"this_property": ["Our DFT code, r²SCAN+rVV10 single point with density of states (12 atoms, 4×4×4 k-mesh, 448-point k-mesh for the density of states): 65 s on 16 vCPUs (Intel Xeon)."]}}